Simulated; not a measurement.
{"film": "amorphous In–Ga–Zn oxide (In:Ga:Zn = 5:1:3)", "defect": "one added H", "method": "Plane-wave PAW DFT in VASP 6.6.1, with the potentials In_d, Ga_d_GW, Zn, O and H, at 450 eV, in a periodic amorphous cell of about 72 metal atoms, made self-consistent at the one k-point (¼, ¼, ¼). Each run begins with a rough one in PBEsol, which in a charged cell gives a BRMIX warning, as it starts from neutral atoms. Every run is a single point at a structure that r²SCAN relaxed in our DFT code, in a cell that a learned potential had quenched. A defect's structure is a minimum from a search about one site. It needn't be the lowest there, nor its charge the stable one. The cell has one defect for about 100 O, and a uniform background cancels any charge. Its O are matched to the perfect film's by the least movement, which also names any vacant site, and a distance from the defect is from the nearest of that site and its H. r²SCAN and LAK are meta-GGAs, and HSE06 is a screened hybrid. A quadrupole coupling, as NMR sees it, is C_Q = eQV_zz/h, where V_zz is the largest principal value in size of the electric field gradient at the nucleus, with the atoms at rest and no spin. η is that tensor's asymmetry, from 0 to 1, and near 1 the sign of C_Q means little. Q is 2.85783 for ²H, −25.58 for ¹⁷O, 772 for ¹¹⁵In, 107 for ⁷¹Ga and 122 for ⁶⁷Zn, in mb (Pyykkö, Mol. Phys. 116, 1328, 2018), the last good to 8%. The cores are frozen, so their polarisation is left out. The atoms described are any H, any hydroxyl's O, the nearest metal to any H on metal and, where electrons are trapped, the nearby metal or pair of metals whose spheres gain most s electrons in r²SCAN. Beside an H, those must also match the metals that hold the electrons in our DFT code. If that leaves no O or no metal, the most changed one is added, which is that within 4 Å whose 1s level the defect moves most, up or down. In, Ga and Zn count as bonded to O within 2.65, 2.35 and 2.5 Å, and to H within 2.45, 2.2 and 2.25, and H to O within 1.3.", "film's_making": "The film is modelled by 6 cubic, periodic and stoichiometric cells of 168 atoms, with no surface and no hydrogen of their own. A learned potential cooled each from a melt, at 10 K/ps from 1,900 to 700 K, at no pressure. 2 more of this film's cells were dropped for beginning to crystallise. r²SCAN relaxed the cells to zero pressure, though a cube keeps a shear stress of about 1 GPa, and aged them: it put a vacancy (neutral, and +2) or a proton at each O, or a hydride beside each metal atom, relaxed, undid that and relaxed again, and kept any form that was over 0.04 eV lower with no O–O or metal–metal bond. A wider search can still find lower ones. A sputtered or ALD film isn't made so, and its structure may differ.", "known_errors": "Against PySCF's r²SCAN with all electrons in 11 small molecules, the gradients at In, Ga and Zn were on average 10 to 12% too small with the usual potentials, and 2 to 4% with semicore ones, which free the next s and p shells. With either they were about 4% too small at O, and 3% too large at H. In four cells of amorphous InGaZnO₄, semicore potentials raised In's by 10%, Ga's by 9% and Zn's by 4%. No value here is corrected for that. In five defects' cells with the usual potentials, a cutoff of 600 eV or four k-points moved an element's in r²SCAN by under 1% on average. No larger cell was tried, and no second code has repeated a film.", "lab_check": "Against seven measured couplings of Zn, Ga and O in crystalline oxides and hydroxides, r²SCAN's median miss was 20%, which misses our bar of 15%, LAK's 20% and HSE06's 18%. r²SCAN's were 20 to 26% too small at three Ga, 43% at the one Zn, and up to 17% too large at three O. With semicore potentials, which we tried afterwards, its median miss was 18%. We found none at In or H, or in a film.", "series": "Quadrupole couplings: added H atoms in amorphous In–Ga–Zn oxide (In:Ga:Zn = 5:1:3)", "cell": {"name": "cell 6, site 122", "atoms_with_no_defect": "In40 Ga8 Zn24 O96", "side_Å": 12.89, "film's_density_g/cm³": 6.31}, "charge": "−1", "hydrogen_is": "a hydroxyl", "atoms_within_4_Å_of_the_defect_or_described_below,_by_their_numbers_in_this_cell,_xyz_in_Å": "H 168: 0.00 0.00 0.00; O 152: -0.46 -0.13 -0.86; O 127: 0.25 -0.88 1.45; In 31: -0.09 -2.33 -0.12; O 88: -0.72 2.10 0.92; Zn 60: 0.41 1.12 2.17; In 16: -2.17 1.23 -0.29; In 3: 0.74 0.89 -2.48; Zn 52: -1.44 -0.73 2.48; O 122: -2.79 -0.01 1.33; O 161: 2.09 -2.36 0.04; O 112: 2.86 0.44 -1.53; In 32: 2.30 -1.40 1.86; O 116: -2.22 -2.70 -0.44; O 137: -2.04 1.72 -2.35; Zn 51: -0.36 -1.58 -3.21; O 151: 0.23 -3.08 -2.06; O 97: 1.96 0.34 3.15; O 135: 0.59 2.95 -2.22; O 85: 2.68 2.32 1.26; Zn 54: 3.40 -1.42 -1.10; O 132: -0.91 0.75 3.70", "about_this_form": ["Its H is bonded as at charge +1, and metals nearby trap the two further electrons. Except in Ga-rich films with no In, such forms nearly always lie over their site's form at +1 in HSE06, even with the Fermi level at the conduction edge.", "The film doesn't go back once this defect is undone, so its changes include a lasting rearrangement."], "nuclei": [{"nucleus": "²H of atom 168", "is": "a hydroxyl's H", "neighbours_(and_how_many_O_each_metal_has)": "nearest O at 0.986 and 1.72 Å; its O has In at 2.25 Å (3 O), In at 2.27 Å (6 O), In at 2.34 Å (6 O)", "C_Q_MHz": {"r²SCAN": 0.231, "LAK": 0.229, "HSE06": 0.233}, "η": {"r²SCAN": 0.04, "LAK": 0.05, "HSE06": 0.04}}, {"nucleus": "¹⁷O of atom 152", "is": "a hydroxyl's O", "neighbours_(and_how_many_O_each_metal_has)": "In at 2.25 Å (3 O), In at 2.27 Å (6 O), In at 2.34 Å (6 O); H at 0.986 Å", "from_the_defect_Å": 0.99, "in_the_perfect_film": "Zn at 1.99 Å (4 O), In at 2.21 Å (5 O), In at 2.26 Å (6 O), In at 2.35 Å (6 O)", "moved_from_there_Å": 0.48, "in_the_perfect_film_in_r²SCAN": {"C_Q_MHz": 2.97, "η": 0.49}, "C_Q_MHz": {"r²SCAN": -4.1, "LAK": -4.47, "HSE06": -4.07}, "η": {"r²SCAN": 0.13, "LAK": 0.1, "HSE06": 0.14}}, {"nucleus": "¹¹⁵In of atom 3", "is": "a metal with a share of the trapped electrons", "neighbours": "O at 2.08, 2.25 and 2.37 Å; nearest metal Zn at 2.81 Å", "from_the_defect_Å": 2.73, "in_the_perfect_film": "O at 2.08, 2.14, 2.21, 2.21 and 2.22 Å; nearest metal In at 3.26 Å", "moved_from_there_Å": 1.58, "s_electrons_gained_in_r²SCAN": 0.22, "in_the_perfect_film_in_r²SCAN": {"C_Q_MHz": 106, "η": 0.04}, "C_Q_MHz": {"r²SCAN": -370, "LAK": -381, "HSE06": -394}, "η": {"r²SCAN": 0.43, "LAK": 0.41, "HSE06": 0.41}}], "other_atoms_within_4_Å": {"columns": "the atom (and its neighbours), its distance from the defect in Å, C_Q in MHz in the perfect film in r²SCAN, the same here in r²SCAN, LAK and HSE06, and η here in r²SCAN", "rows": ["O 127 (In2Zn2) 1.72 3.60 2.93 2.71 3.10 0.30", "In 31 (6 O) 2.33 -241 207 207 216 0.66", "O 88 (In2Zn, was In3Zn) 2.40 -1.33 4.73 4.31 5.00 0.16", "Zn 60 (5 O) 2.48 -11.3 -23.7 -24.1 -24.6 0.23", "In 16 (6 O) 2.52 -198 194 191 204 0.86", "Zn 52 (4 O) 2.95 -19.6 -17.8 -18.0 -18.5 0.54", "O 122 (In2Zn2) 3.09 -1.91 -1.25 -1.20 -1.33 0.41", "O 161 (In2Zn2) 3.16 2.18 2.06 1.79 2.26 0.41", "O 112 (In3Zn) 3.27 2.55 -0.78 -0.65 -0.87 0.44", "In 32 (5 O) 3.27 -178 -200 -198 -212 0.66", "O 116 (In3Zn) 3.52 -2.33 -2.49 -2.33 -2.64 0.14", "O 137 (In3, was In3Ga) 3.56 3.06 4.22 4.00 4.49 0.29", "Zn 51 (3 O, was 4 O) 3.60 20.2 19.6 19.6 19.6 0.85", "O 151 (In2Zn2) 3.71 4.45 4.92 4.68 5.08 0.31", "O 97 (In3Zn) 3.73 4.60 4.78 4.46 5.01 0.64", "O 135 (In3) 3.74 4.92 5.48 5.07 5.77 0.73", "O 85 (In2Zn) 3.76 4.02 4.10 3.83 4.26 0.60", "Zn 54 (4 O) 3.85 19.6 20.6 21.1 21.0 0.48", "O 132 (InZn3) 3.88 3.79 3.54 3.30 3.72 0.62"]}, "run_times": ["r²SCAN ground state, with core levels and field gradients, in VASP, 2 runs (168 to 169 atoms): 428 to 766 s each on 16 vCPUs (AMD EPYC).", "LAK ground state, with core levels and field gradients, in VASP (169 atoms): 712 s on 16 vCPUs (Intel Xeon).", "HSE06 ground state, with core levels and field gradients, in VASP (169 atoms): 2,642 s on 16 vCPUs (AMD EPYC)."]}